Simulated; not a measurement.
{"step": "Co(tmeda)Cl2* → Co(CH3N(CH3)CH2CHN(CH3)CH3)Cl2* + H*", "covered_by": "Si*, 24 in the cell, or 16.1 a nm²", "abbreviations": {"tmeda": "tetramethylethylenediamine, C6H16N2"}, "face": "CoSi₂(111)", "about": "Part of a network of reactions for the thermal atomic layer deposition of CoSi2 on itself. The slab was cut from the crystal at rev-vdW-DF2's lattice (a = 5.349 Å), and is 10.7 Å thick, with its lowest 50% of atoms held and Si outermost. In rev-vdW-DF2 it had the lowest surface energy of 18 endings of 9 low-index faces that aren't polar, each in its smallest cell, at chemical potentials midway between those of the film's equilibria with its two neighbouring solids. In rev-vdW-DF2's tests of this slab with Cl, CO and an adatom, a finer k-mesh than the energies' moved an energy of adsorption by up to 0.02 eV (1.6%), a wider cell (where the site was the same) by 0.01 eV (1.2%), and more held layers by 0.09 eV (7.5%), where the percentages are of those energies' mean size.", "method": "Plane-wave PAW DFT in our DFT code. rev-vdW-DF2 made the structures and vibrations, from starts that learned potentials proposed, and r²SCAN+rVV10, optB88-vdW and RPBE are single points on those structures. optB88-vdW is close kin to rev-vdW-DF2, so their agreement shows little. RPBE has no dispersion, so it binds large fragments too weakly, to the slab and to each other. A star marks what is adsorbed. Energies are electronic, with no zero-point energy unless they say so. PET-MAD ran with D3 dispersion. The slab is Co48Si96, with its lowest 72 atoms held, in a cell of 1.49 nm² by 32.5 Å, with a dipole correction. Its k-mesh is 2×2 shifted for structures and 3×3 shifted for energies, which are extrapolated from a Gaussian smearing of 0.2 eV. Each energy had a search for lower electronic states. rev-vdW-DF2's also tested for a magnet, and the other methods have spin only where it found one. In a bond or a structure the slab's atoms are marked (s) and the layer's (l), and z is from the slab's highest atom under the layer alone. Atoms count as bonded within 1.22 times the sum of their covalent radii plus 0.1 Å, and hollows of different stacking aren't told apart. Wavenumbers are with the slab held still, so by the reduced mass the stretch of a bond to one of its atoms is too low, by up to about half where that atom is much the lighter. The layer is held still too, so the stretch of a heavy atom's bond to one of its light atoms can be several times too low. The layer serves as the surface. Its atoms stay near their places in the lowest arrangement found in which all touch the slab, and none of the slab's moves by over about 1.8 Å. Each energy is taken against that layer alone. Whatever the equation names is added to the whole layer. Whether such a layer would form, or last at a process's temperature, isn't tested here. Each reactant and product is at its lowest found, in a cell of its own with the whole layer.", "the_layer_alone_in_rev-vdW-DF2": {"copies_by_their_bonds": {"Si to 1 Si": 12, "Si to 1 Co and 3 Si": 12}, "contacts_of_bonding_length_between_copies": {"Si–Si": 36}}, "search": "The learned potential PET-MAD began 18 scans and 40 guesses with the bonds half made, and refined the lowest. DFT tried 4 of its lowest paths, and a lower one may exist. Moves between sites are taken to be faster than the step.", "known_errors": ["Against 15 barriers of small molecules on Ru, Rh, Ir and NiAl, derived from measurements (three are those of functionals that match molecular beams, one of them RPBE), the mean absolute error was 0.41 eV (46% of the mean size) in rev-vdW-DF2, 0.50 (55%) in r²SCAN+rVV10, 0.35 (39%) in optB88-vdW and 0.16 (18%) in RPBE. On average rev-vdW-DF2 put the 7 from the gas 0.56 eV (77%) too low, the 5 splittings on the surface 0.29 eV (31%) too low and the 3 recombinations 0.28 eV (22%) too high. In rev-vdW-DF2, 29 differences between them of over 0.2 eV (0.87 on average) were 58% off, and 86% had the right sign. So rev-vdW-DF2 missed our pass mark (0.2 eV and 25%, with differences under 50% off and 85% right in sign). RPBE met it. Trends between faces are barely tested. No measured case had a halogen, a precursor or a large ligand, or was on Mo or a silicide.", "In all 26 whole reactions that were checked against tabulated enthalpies (of metal halides, carbonyls and RuO₄), all four methods put the way from the gaseous precursor to the film too far uphill, by a mean 1.6 to 1.9 eV a molecule (47% to 57% of the mean size). Their spread doesn't show this error, and how it's shared among the steps is unknown.", "That check is of clean faces. Among spectators only two values were checked, water's binding among O on Ru and CO's barrier to burning among O on Rh (with 0.44 of a layer, against the measured 0.5), and the mean absolute error was 0.18 eV (20% of the mean size) in rev-vdW-DF2, 0.33 (37%) in r²SCAN+rVV10, 0.18 (21%) in optB88-vdW and 0.27 (30%) in RPBE. These are too few for a pass.", "A lower arrangement may exist. A fragment that is no step's reactant has seldom had such a start.", "Of 161 random states and tops on covered faces, a search twice as long from another seed found one lower by over 0.1 eV for 29 (18%), by 1.12 eV at most, and only a higher one for 25. It found one for 1 of the 2 that had none.", "In 14 random cases with no spin in the narrower cells, VASP's r²SCAN+rVV10 gave the saddles' heights over their two ends within 0.008 eV of this program's on average (1.0% of their mean size), and 0.04 eV at worst."], "outcome": "On the lowest proposed path DFT couldn't converge this step's saddle, so the barrier is only an estimate, which may be too high or too low. The top is no stationary point: DFT relaxed it with its reacting coordinates held where PET-MAD's path was highest, and with springs on any other bond within the adsorbate that was about to part. Its distances from the slab were held too, as a first relaxation slid away from that point or was otherwise unsound. ", "in_rev-vdW-DF2": {"apart": {}, "at_the_top": {"bonds_to_the_slab_Å": {"Co1–Si(l)": [2.27, 2.38, 2.73], "Cl26–Si(l)": [2.17], "Cl27–Si(l)": [2.16]}, "own_bonds_Å": {"Co1–N6": 2.18, "C2–N6": 1.48, "N6–C7": 1.49, "N6–C11": 1.5, "C11–C14": 1.54, "C14–H15": 1.21, "C14–N17": 1.46, "N17–C18": 1.45, "N17–C22": 1.45, "Co1–Cl26": 2.53, "Co1–Cl27": 2.54}, "bader_charge_e": -0.93, "bader_charges_e": {"Co1": 0.41, "C2": 0.3, "N6": -0.92, "C7": 0.29, "C11": 0.29, "C14": 0.29, "N17": -0.96, "C18": 0.33, "C22": 0.34, "Cl26": -0.72, "Cl27": -0.71}, "work_function_eV": {"the_layer_alone": 5.13, "with_it": 3.85}, "moment_of_the_cell_μB": 2.05, "structure_Å": "Co1 0.00 0.00 4.07; C2 -1.17 0.94 6.73; H3 -1.05 1.29 7.77; H4 -1.84 0.07 6.74; H5 -1.62 1.74 6.12; N6 0.16 0.56 6.18; C7 1.05 1.71 6.52; H8 2.06 1.54 6.15; H9 0.65 2.62 6.05; H10 1.07 1.85 7.62; C11 0.66 -0.65 6.91; H12 0.39 -0.55 7.97; H13 1.75 -0.62 6.85; C14 0.13 -1.98 6.33; H15 -0.70 -1.75 5.48; H16 -0.44 -2.51 7.13; N17 1.12 -2.86 5.74; C18 0.47 -4.13 5.47; H19 -0.42 -3.98 4.84; H20 1.16 -4.81 4.94; H21 0.14 -4.64 6.41; C22 2.31 -3.07 6.54; H23 2.91 -2.16 6.63; H24 2.95 -3.81 6.03; H25 2.08 -3.46 7.56; Cl26 -2.50 -0.26 4.40; Cl27 2.51 -0.15 4.40; Si(l) 0.18 -1.95 2.72; Si(l) 0.09 1.77 2.66; Si(l) -0.95 -0.12 1.52; Si(l) -3.17 -0.12 2.34; Si(l) 3.30 -0.11 2.39"}}, "notes": ["Co(tmeda)Cl2* has no energy on this layer, as no state was found in which both stay whole.", "The clean face's top is no saddle.", "The two faces' tops are bound in unlike ways, so their difference includes a change of path."], "run_times": ["a search for a fragment's layers with the learned potential PET-MAD (179 atoms): 16,302 s on 16 vCPUs (Intel Xeon).", "anneals by molecular dynamics, and relaxations with a learned potential, and not DFT (168 atoms): 153 s on one shared H100.", "relaxations with a learned potential, and not DFT (168 atoms): 1 s on one shared H100.", "rev-vdW-DF2 relaxation of a slab in our DFT code, 2 runs (168 atoms): 102 to 139 s each on 16 vCPUs (AMD EPYC).", "rev-vdW-DF2 single point on a slab in our DFT code, with a search for lower electronic states, 3 runs (168 atoms): 45 to 819 s each on 16 vCPUs (AMD EPYC, Intel Xeon).", "a search for a fragment's poses with the learned potential PET-MAD (195 atoms): 4,820 s on 16 vCPUs (Intel Xeon).", "a search for a step's saddles with the learned potential PET-MAD (195 atoms): 3,814 s on 16 vCPUs (AMD EPYC).", "rev-vdW-DF2 search for a saddle and its ends in our DFT code, with the learned potential PET-MAD choosing the steps, 2 runs (195 atoms): 11,857 to 17,021 s each on 16 vCPUs (AMD EPYC).", "r²SCAN+rVV10 single point on a slab in our DFT code, with a search for lower electronic states (168 atoms): 731 s on 16 vCPUs (Intel Xeon).", "optB88-vdW single point on a slab in our DFT code, with a search for lower electronic states (168 atoms): 122 s on 16 vCPUs (AMD EPYC).", "RPBE single point on a slab in our DFT code, with a search for lower electronic states (168 atoms): 120 s on 16 vCPUs (AMD EPYC).", "rev-vdW-DF2 relaxation of a held top in our DFT code, with the learned potential PET-MAD choosing the steps, 2 runs (195 atoms): 978 to 1,973 s each on 16 vCPUs (Intel Xeon).", "rev-vdW-DF2 single point on a slab in our DFT code, with a search for lower electronic states (195 atoms): 426 s on 32 vCPUs (AMD EPYC).", "r²SCAN+rVV10 single point on a slab in our DFT code, with a search for lower electronic states (195 atoms): 1,029 s on 32 vCPUs (Intel Xeon).", "optB88-vdW single point on a slab in our DFT code, with a search for lower electronic states (195 atoms): 374 s on 32 vCPUs (AMD EPYC).", "RPBE single point on a slab in our DFT code, with a search for lower electronic states (195 atoms): 606 s on 32 vCPUs (Intel Xeon).", "rev-vdW-DF2 force constants of an adsorbate by finite differences in our DFT code, 5 runs (195 atoms): 2,514 to 4,708 s each on 16 vCPUs (AMD EPYC, Intel Xeon)."]}